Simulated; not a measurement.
{"material": "amorphous Al₀.₅Ta₀.₅O₁.₄₅N₀.₃₆ on GaN", "family": "amorphous insulators on GaN and silicon carbide", "design": {"channel": "GaN", "host": "Al", "guest": "Ta", "share": 0.5, "nitrogen": 0.2}, "what": "band alignment of amorphous Al₀.₅Ta₀.₅O₁.₄₅N₀.₃₆ on GaN(0001)", "method": "The line-up is the mean of 10 stacks in r²SCAN, and the insulator's edges are the median of 6 vibrating cells in dielectric-dependent PBE0. All were quenched with the learned potential PET-MAD. The channel's edges are HSE06's, with spin–orbit coupling. The code is our DFT code, but for the channel's lattice and spin–orbit shift and the permittivity, which are VASP's. The interfaces are abrupt, with no interlayer. A stack has a gap if r²SCAN gives it over 0.3 eV at its one k-point. The others are averaged in, and the barriers are unsound if they are the majority. The optical permittivity is from r²SCAN in VASP.", "check_against_measurements": {"summary": "Barriers for holes were compared with 18 photoemission values from three groups, mostly of simple oxides on GaN. A change of insulator within one group's values was 0.63 eV off, against 1.03 eV for predicting no change, but among the metal oxides alone it was hardly better than predicting no change. Barriers for electrons failed the same check (1.6 eV off, no better than no change), and oxynitrides, the interface's own dipole and the other properties are unchecked.", "properties": {"barrier for holes": {"bar": "missed, with an error in a change of 0.63 eV, where 0.5 was allowed and predicting no change gives 1.03", "least_change_taken_as_resolved": "0.65 eV"}}, "failed": {"barrier for electrons": "an error in a change of 1.63 eV, against a bar of 0.50 and 1.60 for predicting no change"}}, "caveats": ["The hybrid's gaps of these glasses can miss those of real films by about 2 eV either way. Silica's is 9.9 eV against a measured 8.9 (Afanas'ev and Stesmans, 2000), and MgO's barriers on GaN are 2.3 eV for holes and 0.1 for electrons, against a measured 1.2 and 2.8 (Supardan and colleagues, 2019)."], "caution": "Some of these results are doubtful; see the notes after them.", "against_photoemission": "This very pair wasn't compared. In the check's Al₂O₃ on GaN, the insulator's conduction edge over the channel's valence edge is 0.13 eV above the median of 3 series of measurements (whose values span 0.8 eV), and the barrier for holes is within 0.1 eV of the median of 2 series of measurements (whose values span 0.8 eV). In the check's Al₀.₆₄Ti₀.₃₆O₁.₆₈ on GaN, the insulator's conduction edge over the channel's valence edge is 1.55 eV above one group's measured value, and the barrier for holes is 0.66 eV above one group's measured value. In the check's Ta₂O₅ on GaN, the insulator's conduction edge over the channel's valence edge is 0.78 eV above one group's measured value, and the barrier for holes is 0.44 eV above one group's measured value. Nitrogen moves the valence edge, and this design may miss by another amount.", "percent_of_stacks_with_a_gap": 100.0, "channel_gap_ev": 3.154, "values": {"electron_barrier_ev": 1.234, "hole_barrier_ev": 0.382, "insulator_gap_ev": 4.769, "density_g_cm3": 5.864, "optical_permittivity": 3.934}, "standard_errors_of_sampling": {"electron_barrier_ev": 0.114, "hole_barrier_ev": 0.087, "insulator_gap_ev": 0.122, "density_g_cm3": 0.064, "optical_permittivity": 0.076}, "definitions": "The barrier for holes is the channel's valence edge less the insulator's, and that for electrons is the insulator's conduction edge less the channel's. By our own rule, the glass's valence edge passes over one filled level for every 20 anions, which in oxides usually puts it 0.2 to 0.7 eV under the highest, and with nitrogen can put it further. Its conduction edge passes over up to as many empty levels that are spread over fewer than ten atoms.", "notes_on_the_results": {"known_limit": "Against 12 measured cases on GaN and SiC, ten of this method's conduction edges were within about 0.8 eV, as often high as low. MgO's was about 3 eV too low, and that of an oxide of Al and Ti 1.5 eV too high. So a change in the barrier for electrons between insulators was no better than predicting none. "}, "run_times": ["r²SCAN and HSE06 on the channel's crystal in our DFT code (4 atoms): 11 s on 16 vCPUs (Intel Xeon).", "melt, quench and vibrations of the glass with PET-MAD, 6 runs (107 atoms): 2,196 to 2,547 s each on 4 vCPUs (AMD EPYC).", "r²SCAN relaxation of the glass in our DFT code, 6 runs (107 atoms): 166 to 390 s each on 16 vCPUs (AMD EPYC, Intel Xeon).", "levels of the glass in our DFT code, once with HSE06 and twice with dielectric-dependent PBE0, 6 runs (107 atoms): 155 to 775 s each on 16 vCPUs (AMD EPYC, Intel Xeon).", "melt and quench of the insulator on the channel with PET-MAD, 10 runs (289 atoms): 1,052 to 3,709 s each on 16 vCPUs (AMD EPYC, Intel Xeon).", "r²SCAN relaxation of the stack in our DFT code, 10 runs (379 atoms): 379 to 1,660 s each on 16 vCPUs (AMD EPYC, Intel Xeon)."]}